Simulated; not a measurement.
{"formula": "Zr2Ga", "space_group": "P6_3/mmc", "property": "plasma frequency and Fermi velocity", "method": {"name": "r²SCAN", "program": "The DFT code and BoltzTraP2 26.3.1", "known_error": "In our tests on 28 metals, its plasma frequencies missed the measured ones by 13% in the median and were mostly too high, most of all in the magnets Fe and FeSn, at 1.7 and 2.6 times the measured."}, "notes": ["BoltzTraP2 interpolated the bands from 900 irreducible k-points. The sums over the Fermi surface are at 300 K, without spin–orbit coupling. The plasma frequency is Drude's, unscreened. All electrons are taken to have one mean free path λ, which isn't calculated. Correlations that make electrons heavier are left out."], "values": {"plasma_frequency_eV": 4.15, "rms_fermi_velocity_1e5_m_per_s": 3.76, "resistivity_times_mean_free_path_1e-16_ohm_m2": 11.5, "lowest_plasma_frequency_eV": 3.34, "highest_plasma_frequency_eV": 5.43, "resistivity_times_mean_free_path_along_best_axis_1e-16_ohm_m2": 7.11, "resistivity_times_mean_free_path_along_worst_axis_1e-16_ohm_m2": 16.6}, "structure": {"cell": {"a": 4.861, "c": 5.853}, "sites": [["Zr", "2a", 0, 0, 0], ["Zr", "2c", "1/3", "2/3", 0.25], ["Ga", "2d", "1/3", "2/3", 0.75]], "relaxed_in": "r²SCAN", "starting_structure": "a calculated one from the Alexandria database"}, "ground_state": {"method": "r²SCAN", "program": "dft", "energy_above_hull_meV_per_atom": 40, "magnetic_order": "none"}, "notes_on_the_results": {"notes": ["The plasma frequency is 3.34 eV in the ab plane and 5.43 along c, with a root mean square of 4.15. On their own k-mesh, these sums have 0.93 states per eV and atom at the Fermi level.", "The resistivity times λ is 16.6 × 10⁻¹⁶ Ω m² in the ab plane and 7.11 along c, with a harmonic mean of 11.5.", "The remaining notes are on the crystal's structure and ground state.", "The crystal lies 40 meV per atom above another structure of this formula, a measured one (COD 1524521) in space group I4/mcm."]}, "run_times": {"this_property": ["r²SCAN single point with band energies, 2 runs (6 atoms, 448 k-points): 13 s (bands at 70 k-points) and 14 s (bands at 144 k-points) on 4 vCPUs (Intel Xeon).", "r²SCAN single point with band energies, 5 runs (6 atoms, 448 k-points): from 7 s to 14 s (both of those: bands at 320 k-points) on 16 vCPUs (Intel Xeon), summing to 49 s.", "BoltzTraP2, band interpolation and Boltzmann transport, 4 runs (6 atoms, 4 bands): from 4 s (70 irreducible k-points) to 8 s (900 irreducible k-points) on 4 vCPUs (AMD EPYC), summing to 21 s.", "Together these used 16 vCPU-minutes."]}}